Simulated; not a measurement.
{"material": "amorphous As₂₆Ge₁₄S₆₀", "nominal_atomic_percent": {"As": 26.0, "Ge": 14.0, "S": 60.0}, "how_its_cells_were_made": "A learned potential (a NEP) cooled 6 melts of about 100 atoms (starting temperature 1200 K) at 0.7 K/ps, under 0.3 GPa, and another, PET-MAD, annealed them. VASP, in r²SCAN+rVV10 without spin, then relaxed each glass's atoms and volume at 0 K. The melts were cooled under a load, which was chosen to bring six trial glasses near their measured densities. So fast a quench leaves more disorder than a real glass has, and the composition may really crystallise or unmix.", "cell": "Number 3 of 6. One cell's values scatter about the glass's.", "atoms_in_the_cell": {"As": 26, "Ge": 14, "S": 60}, "structure": {"method": "A learned potential's quench, last relaxed in r²SCAN+rVV10 by our DFT code.", "cubic_cell_side_angstrom": 14.014, "positions_angstrom": {"As": [[9.81, 11.53, 3.91], [5.92, 4.95, 0.12], [11.86, 12.97, 3.05], [9.68, 8.51, 4.52], [2.84, 9.82, 7.49], [10.5, 2.65, 5.56], [9.46, 5.7, 12.99], [0.33, 10.77, 13.97], [6.89, 10.73, 0.13], [3.38, 0.88, 6.04], [12.63, 13.29, 8.15], [7.08, 6.59, 10.54], [6.9, 7.95, 7.67], [0.34, 8.18, 9.44], [3.87, 4.58, 1.55], [4.91, 10.32, 4.54], [13.91, 1.43, 4.87], [4.83, 0.88, 9.53], [5.02, 2.29, 3.37], [13.06, 6.8, 7.79], [0.36, 13.15, 2.35], [2.91, 5.85, 12.29], [2.67, 1.64, 8.34], [11.2, 2.0, 0.81], [1.37, 9.46, 4.43], [8.27, 0.59, 13.43]], "Ge": [[13.06, 7.71, 3.4], [4.44, 10.48, 13.94], [12.16, 11.21, 11.92], [5.2, 13.74, 0.88], [8.29, 4.59, 7.74], [10.55, 0.38, 10.82], [1.56, 4.83, 9.34], [13.67, 1.91, 9.72], [5.12, 11.47, 10.94], [5.48, 11.99, 7.45], [11.43, 8.0, 10.71], [11.48, 5.43, 1.17], [5.01, 7.83, 2.03], [7.61, 2.1, 5.56]], "S": [[1.0, 7.21, 4.33], [10.37, 3.87, 7.47], [13.06, 6.98, 1.32], [9.39, 6.2, 1.22], [3.21, 3.82, 8.19], [11.29, 6.92, 4.5], [11.66, 2.25, 10.86], [4.04, 8.65, 5.92], [3.81, 0.72, 2.29], [4.35, 6.06, 3.17], [10.49, 10.34, 5.68], [8.03, 6.4, 6.46], [10.36, 0.42, 2.23], [9.02, 2.56, 0.4], [5.52, 6.61, 8.88], [11.03, 7.09, 8.69], [0.39, 11.06, 11.74], [8.21, 8.25, 9.51], [3.57, 12.52, 13.97], [3.36, 11.94, 6.81], [10.47, 13.18, 8.99], [9.95, 9.72, 2.58], [13.37, 9.92, 3.41], [9.28, 0.82, 6.2], [6.37, 8.95, 3.42], [7.03, 11.79, 12.15], [3.4, 2.81, 4.9], [0.75, 9.91, 6.57], [12.15, 10.18, 13.92], [13.46, 7.37, 11.36], [4.83, 4.58, 12.24], [6.13, 7.23, 0.2], [0.17, 13.07, 0.18], [6.77, 12.38, 1.7], [0.22, 1.32, 2.52], [2.22, 6.98, 9.2], [8.27, 4.73, 9.97], [6.61, 3.18, 7.23], [3.34, 9.21, 1.41], [6.26, 13.96, 8.0], [12.28, 13.82, 5.05], [11.56, 4.84, 13.05], [13.52, 4.68, 8.55], [11.73, 3.62, 2.41], [9.88, 7.86, 12.31], [6.67, 11.15, 5.74], [1.59, 4.19, 11.48], [1.41, 13.91, 5.48], [6.27, 0.75, 4.43], [6.08, 1.28, 13.55], [12.73, 1.46, 7.54], [3.97, 9.8, 11.86], [5.86, 10.52, 9.06], [8.41, 1.02, 11.22], [11.1, 13.06, 12.57], [8.76, 3.53, 4.32], [3.7, 13.13, 10.42], [11.25, 10.18, 10.17], [13.89, 13.58, 9.96], [2.25, 5.64, 0.43]]}}, "density": {"method": "The volume that VASP's r²SCAN+rVV10 gave after the learned potential's quench.", "known_error": "It was about 4% under the measured density in 32 chalcogenide glasses and films.", "g_per_cm3": 2.95}, "thermal_conductivity": {"method": "Calculated by the harmonic theory of Allen and Feldman, in r²SCAN+rVV10 without spin, by our plane-wave PAW DFT code. That relaxed the cell's atoms again at its volume, to 0.003 eV/Å, and found its force constants by perturbation theory, at 300 eV and Γ. They were interpolated to 4×4×4 wavevectors, with the long-ranged forces of the Born charges. A mode's diffusivity sums its couplings to the others by the heat flux, and we gave that sum's delta function a Gaussian's standard deviation of 0.58 meV, which is four spacings of the lower half of the modes. The modes have Bose–Einstein statistics, and the structure is frozen at every temperature. Anharmonicity, the long free paths of sound waves, any electrons' heat and a film's interfaces are left out.", "known_error": "It usually reads low, and it failed its check on changes. For about 35 chalcogenide glasses and films at room temperature, it gave a median of about 0.75 of the measured value, and 0.6 to 1.15 for eight in ten. Most bulk selenides read about 0.7, as did Ge₂Sb₂Te₅, the best-measured film, while one laboratory's films and two Te-rich glasses mostly read high. It followed the changes among bulk Ge–Ga–Se glasses, but among like tellurides it did worse than assuming none. Other temperatures are unchecked, and many such glasses soften or crystallise below 600 K.", "cautions": ["Some of these results are doubtful; see the notes after them."], "at_300_k_w_per_m_k": 0.194, "along_x_y_and_z_at_300_k_w_per_m_k": [0.16, 0.2, 0.222], "by_temperature_w_per_m_k": {"100 K": 0.157, "150 K": 0.175, "200 K": 0.185, "250 K": 0.191, "300 K": 0.194, "400 K": 0.198, "500 K": 0.2, "600 K": 0.201}, "notes_on_the_results": {"cautions": ["In this cell, some interpolated modes away from Γ are imaginary, and are left out."]}}, "dielectric_response": {"method": "Perturbation theory in r²SCAN+rVV10 by our DFT code, on one shifted k-point, with the ions' part from the harmonic modes at Γ. One soft mode can dominate that part in a cell.", "known_error": "These weren't checked against measurements, and defect levels in a quenched cell's gap can inflate them. In 99 chalcogenide cells the electronic constant was a median 6% above that of a method in VASP, and the static one 9%.", "electronic_dielectric_constant": 5.41, "static_dielectric_constant": 7.96, "mean_born_charges_e": {"As": 1.59, "Ge": 2.58, "S": -1.29}}, "run_times": ["r²SCAN+rVV10 relaxation, perturbation theory with a field and Allen–Feldman sums in our DFT code (100 atoms): 864 s on 16 vCPUs (AMD EPYC)."]}